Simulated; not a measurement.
{"formula": "Mg2ScNbO6", "space_group": "R3", "property": "band gap", "method": {"name": "HSE06, without phonons or spin–orbit coupling, but for the values that name the coupling", "program": "dft"}, "notes": ["HSE06's band edges were sought on its k-mesh, at points where the ground state's bands lie at or near their edges, and where its own levels pointed to a narrower gap. So a place that symmetry doesn't fix is usually taken from those bands, and is only rough.", "Coordinates of k are in the reciprocal axes of the conventional cell."], "values": {"band_gap_eV": 5.4, "gap_type": "indirect", "valence_top_at": "near k = (0, 0, 0.59)", "conduction_bottom_at": "near k = (0.4, 0.24, 0)", "least_direct_gap_eV": 5.54, "least_direct_gap_at": "near k = (0.41, 0.21, 0.18)", "band_gap_with_spin_orbit_eV": 5.35}, "structure": {"cell": {"a": 5.201, "c": 14.048}, "sites": [["Mg", "3a", 0, 0, 0], ["Mg", "3a", 0, 0, 0.4969], ["Sc", "3a", 0, 0, 0.7118], ["Nb", "3a", 0, 0, 0.2074], ["O", "9b", 0.0324, 0.3447, 0.2696], ["O", "9b", 0.0401, 0.6702, 0.7735]], "relaxed_in": "r²SCAN", "starting_structure": "a calculated one from the Alexandria database"}, "ground_state": {"method": "r²SCAN", "program": "dft", "energy_above_hull_meV_per_atom": 21, "band_gap_eV": 4.28, "magnetic_order": "none"}, "notes_on_the_results": {"notes": ["The gap with spin–orbit coupling is HSE06's, less the 0.05 eV that the coupling takes from the gap in r²SCAN on this structure."], "on_the_method": {"known_error": "In our tests on 35 oxides of early transition metals to which it gave over 4 eV, HSE06's gap was always wider than the measured one, mostly an edge of absorption, by 1.0 eV on average."}}, "run_times": {"this_property": ["HSE06 single point with band energies (10 atoms, 4×4×4 k-mesh, bands at 5 k-points): 16 s on 16 vCPUs (AMD EPYC).", "r²SCAN+SOC single point with band energies (10 atoms, 98 k-points, with a search for the band edges over many further k-points): 12 s on 16 vCPUs (AMD EPYC).", "Together these used 7.5 vCPU-minutes.", "Of these, the runs added for a study of the band edges with spin–orbit coupling (methods run: r²SCAN+SOC) used 3.2 vCPU-minutes.", "A calculation may also rest on runs that weren't added for it."]}}